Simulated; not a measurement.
{"formula": "RbPaS3", "space_group": "Pm-3m", "property": "point defect", "of": {"defect": "Zr on Pa's site"}, "method": {"name": "HSE06 supercell at one k-point, with the atoms held where r²SCAN+rVV10 left them after a search in PBEsol, and corrected for its size", "program": "VASP 6.6.1, with our DFT code for the band gap and the permittivities, and pydefect 0.10.1 for the correction"}, "notes": ["Charges from +1 to −2 were calculated, in a supercell of 50 atoms whose images lie 11.7 Å apart. There, at one mean-value k-point, away from Γ, VASP relaxed eleven defect structures with PBEsol, and then, with r²SCAN+rVV10, the best at each charge that the defect held. A relaxation stops, often at its first step in the second functional, once it is predicted to gain under 4 meV more in the first or 8 meV in the second, and that gain is counted. One that runs out of steps may have up to 50 meV left. The size correction (after Kumagai and Oba) uses a static permittivity of 26.", "This Zr has no valence electron left to give once the defect's charge is −1, so at +1 the further holes are on the host's atoms. Only the nearest neighbours are listed, so longer bonds may be left out.", "The remaining notes are on the crystal's structure and ground state.", "Few compounds of Pa have been made, so a missing competing phase is likelier than usual.", "The gap in r²SCAN+rVV10 is typically 20 to 30% too narrow, by our tests.", "With spin–orbit coupling a gap in r²SCAN+rVV10 is usually too narrow, so it needn't be nearer the real one than the gap without."], "caution": "Some of these results are doubtful; see the notes after them.", "values": {"host_band_gap_eV": 2.12, "stable_charges": [1, -1], "further_charges_may_be_stable": true, "transition_levels": [{"charges": "+1/-1", "above_valence_band_eV": 0.28, "below_conduction_band_eV": 1.85}]}, "structure": {"cell": {"a": 5.238}, "sites": [["Rb", "1a", 0, 0, 0], ["Pa", "1b", 0.5, 0.5, 0.5], ["S", "3c", 0, 0.5, 0.5]], "relaxed_in": "r²SCAN+rVV10", "starting_structure": "a calculated one from the Open Quantum Materials Database"}, "ground_state": {"method": "r²SCAN+rVV10", "program": "our DFT code", "energy_above_hull_meV_per_atom": 0, "magnetic_order": "none"}, "notes_on_the_results": {"notes": ["VASP then ran HSE06 on four of the defect's structures and on the perfect cell, with the atoms held. Those are the states that were stable in r²SCAN or might become so, with any other spin that lay lowest in PBEsol but that neither of the two could hold, and the hybrid hasn't tested any other charge. The valence-band top is the perfect cell's highest level, moved by r²SCAN's step from its k-point to the true top, and the gap of 2.1 eV is HSE06's by our DFT code. These values leave out spin–orbit coupling, which narrows the ground state's gap by 0.28 eV.", "A charge of −2 isn't counted, since in r²SCAN the last carrier at −2 lies on the host, and is repelled by the defect.", "As the Fermi level rises through the gap, the defect's charge seems to go from +1 to −1, then −2. (+1/−1) lies 0.28 eV above the valence-band top and 1.85 eV below the conduction-band bottom. It takes more than one electron at once (negative U), and there the charge 0 lies 0.18 eV higher. (−1/−2) isn't settled, and came out 2.00 eV above the valence-band top and 0.12 eV below the conduction-band bottom.", "Counting from the valence-band top, the study from r²SCAN+rVV10's energies, in the same gap, has (+1/−1) at 0.18 eV; (−1/−2) at 1.90 eV. Not all of that study's levels are settled.", "At a charge of −1, it has 6 S at 2.56 to 2.60 Å, where Pa had 6 S at 2.62 Å. At a charge of −2, with one unpaired electron and 82% of the atoms' spin on one Pa, it has 6 S at 2.56 to 2.58 Å, where Pa had 6 S at 2.62 Å. At a charge of +1, it has 6 S at 2.45 to 2.63 Å, where Pa had 6 S at 2.62 Å, and lies 0.3 Å off the site, and 2 S atoms have moved 0.8 to 0.9 Å off their sites, and two S have formed a bond of 2.10 Å.", "At a charge of −2, HSE06 leaves a force of 1.3 eV/Å, net of any in the perfect cell, on an atom, so that state might gain up to some tenths of an eV by relaxing.", "Where Zr has a partly filled d or f shell, its levels are less sure, since its structures and spins come from semilocal functionals, and a hybrid too can misplace such a shell. Much of the conduction-band bottom lies on Pa, whose 5f levels r²SCAN+rVV10 misplaces, so the defect's levels are less sure than usual. That near the conduction-band bottom, and at so high a charge, (−1/−2) may not lie in the gap at all, given the error of the correction for the cell's size."], "on_the_method": {"known_error": "Only two deep acceptors' levels were checked, which were 0.06 and 0.13 eV deeper than measured."}}, "run_times": {"this_property": ["Our DFT code, r²SCAN single point, 2 runs (5 atoms): 4 s (54 k-points) and 6 s (256 k-points) on 4 vCPUs (AMD EPYC).", "Our DFT code, r²SCAN single point with band energies, 3 runs (5 atoms): from 4 s (54 k-points, bands at 9 k-points) to 6 s (128 k-points, bands at 4 k-points) on 4 vCPUs, summing to 16 s.", "Our DFT code, HSE06 single point (5 atoms, 54 k-points): 8 s on 16 vCPUs (Intel Xeon).", "Our DFT code, r²SCAN DFPT Γ-point phonons, permittivity and Born charges with their ground state (5 atoms, 5×5×5 k-mesh, 6×6×6 k-mesh for the field's response in a reduced basis, 10×10×10 k-mesh for the sum of the electric susceptibility): 2.3 min on 4 vCPUs (Intel Xeon).", "pydefect, finite-size charge corrections, 17 runs: 2 to 3 s each on 4 vCPUs (AMD EPYC), summing to 39 s.", "Its runs, timed or not, include those on the perfect crystal, and the semilocal search for the defect's structures."]}}